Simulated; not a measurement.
{"material": "Nb₂AlC on c-BN(110)", "family": "contacts to nitride semiconductors", "design": {"semiconductor": "c-BN", "face": "(110)", "contact": "Nb2AlC"}, "name": "Nb₂AlC on c-BN(110)", "semiconductor": "c-BN", "semiconductor_face": "(110)", "contact": "Nb2AlC", "contact_structure": "MAX phase", "contact_space_group": "P6_3/mmc", "spin": "none, so any magnetic order is left out", "terminating_element": null, "segregated_element": null, "method": "Periodic cells of alternating semiconductor and contact, each with two interfaces and its own orientation of the contact, which takes the strain. The learned potential PET-MAD chose each cell's endings and arrangement. Our DFT code then relaxed all but the semiconductor's middle in r²SCAN (PAW, 480 eV). A barrier joins r²SCAN's Fermi level to the bulk's HSE06 band edges through the electrostatic potential in that middle, with spin–orbit coupling in the valence edge. It and the interface energy are means of the cell's two interfaces. The interface energy is against the bulk semiconductor and the strained contact, whose strain energy is the learned potential's, at the chemical potentials given, which are in the middle of any range that is left free, and against the pure element for any added atoms. That with no reservoir has each cell at the potentials that favour it least, of those that the two crystals allow. A relaxation has settled once its forces are under 0.12 eV/Å and the next step promises under 0.03 eV, or once they are under 0.35 eV/Å and two steps have gained under 0.03 eV.", "check_against_measurements": {"summary": "This method failed its comparison with measurements on such contacts. Against published electron barriers of 13 contacts on GaN and AlN, it was 1.16 eV off (root mean square), though studies of n-type and p-type layers differ by more than that among themselves. Within one study, the difference between two contacts was 1.00 eV off, which is worse than the 0.42 eV of predicting none. AlGaN₂, BN, most compounds and interface energies are unchecked. That comparison came before the search was made to favour stoichiometric faces, and a rerun of most of its cases was still worse than predicting none. The calculated gaps of GaN and AlN are 3.15 and 5.61 eV, against a measured 3.43 (Liu et al., MRS Proceedings) and 6.02 (Physical Review B 82, 075208, 2010). So these values are this method's, and aren't known to be a real contact's.", "properties": {}}, "notes": ["with one cell, the barrier is that of the arrangement found, and another search could give a different one", "every interface is clean and at 0 K; the search lets the outer 3 to 4 Å of each crystal mix, which for a reactive metal can take up most or all of the contact, as that may be only 11 Å thick", "the search is short and can miss the lowest arrangement, and the barriers have no image lowering or band bending", "the k-mesh is shifted to leave out the zone's centre, so states at a band's very edge aren't sampled; a negative barrier means that the Fermi level lies in the band, and its size is rough", "VASP supplied the band edges' small steps from the k-mesh to the true extrema, and the spin–orbit shift", "in choosing the cells, any more or less N than a stoichiometric face has was priced at whichever end of the semiconductor's range of chemical potentials favours it least"], "electron_barrier_eV": 3.09, "hole_barrier_eV": 2.7, "hse06_band_gap_eV": 5.78, "interface_energy_J_per_m2": 2.55, "interface_energy_with_no_reservoir_J_per_m2": 3.4, "values_are": "means over the cells", "cells_without_a_result": 0, "barrier_standard_error_eV": 0.27, "barrier_standard_error_is": "from the 0.27 eV by which such a contact's cells usually scatter", "chemical_potentials_against_the_elements_eV": {"B": -1.32, "N": -1.32, "Nb": -0.42, "Al": -0.83, "C": -0.83}, "cells": [{"contact_face": "(0001)", "contact_strains_percent": [-0.2, -5.0], "area_angstrom2": 55.4, "formula": "C28Al21B96N96Nb56", "electron_barrier_eV": 3.09, "hole_barrier_eV": 2.7, "interface_energy_J_per_m2": 2.55, "k_mesh": [6, 4, 1], "largest_force_eV_per_angstrom": 0.3, "relaxation_settled": true, "thickest_mixed_layer_angstrom": 0.0, "contact_atoms": 105, "contact_atoms_over_3.6_angstrom_from_the_semiconductors": 79, "structure_from_the_learned_potential": {"lattice_angstrom": [[-5.11, 0.0, 0.0], [-2.555, -10.84, 0.0], [1.269, 2.337, 47.047]], "species": ["Nb", "Nb", "Nb", "Nb", "Nb", "Nb", "Nb", "C", "C", "C", "C", "C", "C", "C", "Nb", "Nb", "Nb", "Nb", "Nb", "Nb", "Nb", "N", "N", "N", "B", "N", "B", "B", "B", "B", "N", "N", "B", "B", "N", "N", "N", "N", "B", "B", "B", "B", "N", "N", "B", "N", "N", "B", "B", "N", "N", "B", "B", "N", "N", "B", "B", "B", "N", "B", "B", "N", "B", "B", "B", "N", "N", "N", "N", "B", "B", "B", "B", "N", "N", "B", "N", "B", "N", "N", "N", "N", "N", "N", "N", "N", "N", "B", "B", "B", "B", "B", "B", "N", "N", "N", "N", "N", "N", "B", "B", "B", "B", "B", "B", "N", "N", "N", "N", "N", "N", "B", "B", "B", "B", "B", "B", "N", "N", "N", "N", "N", "N", "B", "B", "B", "B", "B", "B", "N", "N", "N", "N", "N", "N", "B", "B", "B", "B", "B", "B", "N", "N", "N", "N", "N", "N", "B", "B", "B", "B", "B", "B", "N", "N", "N", "N", "N", "B", "B", "B", "N", "B", "B", "B", "N", "N", "N", "B", "N", "N", "B", "N", "B", "B", "B", "B", "B", "B", "N", "N", "N", "B", "B", "N", "B", "B", "N", "N", "B", "N", "N", "B", "B", "B", "B", "N", "N", "N", "N", "B", "B", "N", "B", "N", "B", "B", "N", "B", "B", "N", "N", "N", "Nb", "Nb", "Nb", "Nb", "Nb", "Nb", "Nb", "C", "C", "C", "C", "C", "C", "C", "Nb", "Nb", "Nb", "Nb", "Nb", "Nb", "Nb", "Al", "Al", "Al", "Al", "Al", "Al", "Al", "Nb", "Nb", "Nb", "Nb", "Nb", "Nb", "Nb", "C", "C", "C", "C", "C", "C", "C", "Nb", "Nb", "Nb", "Nb", "Nb", "Nb", "Nb", "Al", "Al", "Al", "Al", "Al", "Al", "Al", "Nb", "Nb", "Nb", "Nb", "Nb", "Nb", "Nb", "C", "C", "C", "C", "C", "C", "C", "Nb", "Nb", "Nb", "Nb", "Nb", "Nb", "Nb", "Al", "Al", "Al", "Al", "Al", "Al", "Al"], "cartesian_positions_angstrom": [[-4.195, -5.799, -14.148], [-1.664, -4.242, -14.127], [-4.206, -8.9, -14.125], [-6.769, -7.355, -14.124], [-4.188, -2.71, -14.103], [-1.664, -1.159, -14.097], [-6.755, -10.462, -14.095], [-5.919, -5.808, -12.892], [-0.827, -2.73, -12.842], [-5.909, -8.887, -12.841], [-3.381, -10.449, -12.818], [-3.387, -7.328, -12.819], [-3.378, -4.24, -12.802], [-3.368, -1.156, -12.781], [-5.114, -4.292, -11.595], [-5.113, -1.208, -11.588], [-2.543, -8.894, -11.591], [-2.533, -5.75, -11.571], [-5.099, -7.318, -11.557], [-5.091, -10.418, -11.496], [-2.52, -2.67, -11.426], [-2.555, -4.514, -9.603], [-2.553, -0.952, -9.607], [-2.558, -8.185, -9.539], [-6.372, -8.976, -9.52], [-5.104, -8.128, -9.522], [-1.254, -5.337, -9.515], [-3.844, -8.985, -9.52], [-3.855, -5.327, -9.515], [-1.263, -1.768, -9.485], [-5.112, -0.961, -9.488], [-5.112, -4.504, -9.491], [-3.842, -1.747, -9.473], [-2.561, -7.221, -8.328], [-3.834, -6.323, -8.326], [-6.388, -6.336, -8.319], [-6.383, -9.968, -8.318], [-3.837, -9.966, -8.31], [-2.553, -3.619, -8.296], [-2.555, -10.847, -8.289], [-5.104, -7.217, -8.29], [-5.108, -10.847, -8.296], [-1.285, -2.724, -8.278], [-3.83, -2.729, -8.288], [-5.115, -3.603, -8.27], [-2.558, -8.126, -7.032], [-2.547, -0.903, -7.023], [-3.832, -5.425, -7.007], [-6.386, -9.036, -7.012], [-5.112, -8.122, -7.013], [-2.558, -4.522, -7.023], [-3.837, -9.033, -7.011], [-1.282, -5.425, -7.01], [-5.113, -4.517, -7.007], [-5.118, -0.905, -7.002], [-3.832, -1.803, -6.988], [-1.276, -1.808, -6.993], [-5.106, -10.832, -5.738], [-3.829, -6.33, -5.743], [-5.112, -7.224, -5.733], [-2.55, -7.226, -5.744], [-6.385, -9.934, -5.739], [-2.556, -3.61, -5.738], [-2.555, -10.834, -5.736], [-5.111, -3.612, -5.729], [-6.39, -6.326, -5.75], [-3.832, -9.932, -5.749], [-1.282, -2.709, -5.741], [-3.832, -2.712, -5.732], [-3.838, -5.421, -4.464], [-6.393, -9.027, -4.463], [-1.281, -5.425, -4.469], [-3.835, -9.029, -4.469], [-2.56, -4.525, -4.473], [-2.559, -0.903, -4.472], [-1.281, -1.805, -4.465], [-5.116, -8.131, -4.467], [-3.832, -1.804, -4.464], [-2.559, -8.127, -4.475], [-5.117, -4.522, -4.465], [-5.111, -0.905, -4.467], [-1.278, -2.71, -3.194], [-3.832, -9.936, -3.194], [-3.832, -2.71, -3.194], [-6.387, -9.936, -3.194], [-6.387, -6.323, -3.194], [-3.832, -6.323, -3.194], [0.0, 0.0, -3.194], [-2.555, -7.227, -3.194], [-2.555, 0.0, -3.194], [-5.11, -7.227, -3.194], [-5.11, -3.613, -3.194], [-2.555, -3.613, -3.194], [-5.11, -0.903, -1.916], [-2.555, -8.13, -1.916], [-2.555, -0.903, -1.916], [-5.11, -8.13, -1.916], [-5.11, -4.517, -1.916], [-2.555, -4.517, -1.916], [-6.387, -9.033, -1.916], [-1.278, -5.42, -1.916], [-3.832, -9.033, -1.916], [-3.832, -5.42, -1.916], [-3.832, -1.807, -1.916], [-1.278, -1.807, -1.916], [-6.387, -9.936, -0.639], [-6.387, -6.323, -0.639], [-3.832, -9.936, -0.639], [-3.832, -6.323, -0.639], [-3.832, -2.71, -0.639], [-1.278, -2.71, -0.639], [-5.11, -7.227, -0.639], [-5.11, -3.613, -0.639], [-2.555, -7.227, -0.639], [-2.555, -3.613, -0.639], [-2.555, 0.0, -0.639], [0.0, 0.0, -0.639], [-5.11, -8.13, 0.639], [-5.11, -4.517, 0.639], [-2.555, -8.13, 0.639], [-2.555, -4.517, 0.639], [-2.555, -0.903, 0.639], [-5.11, -0.903, 0.639], [-3.832, -5.42, 0.639], [-3.832, -1.807, 0.639], [-1.278, -5.42, 0.639], [-1.278, -1.807, 0.639], [-3.832, -9.033, 0.639], [-6.387, -9.033, 0.639], [-3.832, -6.323, 1.916], [-3.832, -2.71, 1.916], [-6.387, -6.323, 1.916], [-1.278, -2.71, 1.916], [-3.832, -9.936, 1.916], [-6.387, -9.936, 1.916], [-2.555, -3.613, 1.916], [-2.555, 0.0, 1.916], [-5.11, -3.613, 1.916], [0.0, 0.0, 1.916], [-2.555, -7.227, 1.916], [-5.11, -7.227, 1.916], [-2.555, -4.517, 3.194], [-2.555, -0.903, 3.194], [-5.11, -4.517, 3.194], [-5.11, -0.903, 3.194], [-2.555, -8.13, 3.194], [-5.11, -8.13, 3.194], [-1.278, -1.807, 3.194], [-3.832, -9.033, 3.194], [-3.832, -1.807, 3.194], [-6.387, -9.033, 3.194], [-1.278, -5.42, 3.194], [-3.832, -5.42, 3.194], [-3.83, -6.322, 4.47], [-6.384, -9.935, 4.467], [-3.834, -9.936, 4.471], [-3.831, -2.709, 4.466], [-6.388, -6.323, 4.471], [-2.554, -7.227, 4.464], [-5.108, -7.225, 4.466], [-2.555, -10.838, 4.474], [-1.278, -2.708, 4.477], [-5.109, -3.609, 4.471], [-2.553, -3.611, 4.47], [-5.107, -10.842, 4.466], [-2.558, -8.132, 5.737], [-5.108, -8.13, 5.739], [-5.112, -4.514, 5.748], [-6.385, -9.03, 5.734], [-5.114, -0.908, 5.748], [-2.553, -4.511, 5.748], [-3.834, -9.031, 5.738], [-2.55, -0.904, 5.751], [-1.279, -5.412, 5.738], [-3.829, -5.409, 5.742], [-3.834, -1.804, 5.742], [-1.274, -1.803, 5.746], [-2.56, -7.232, 6.997], [-5.106, -7.226, 6.992], [-6.385, -9.938, 7.002], [-6.392, -6.327, 7.006], [-3.834, -2.708, 7.019], [-5.112, -10.841, 7.011], [-2.554, -10.843, 7.006], [-3.832, -6.325, 7.021], [-5.109, -3.616, 7.017], [-2.559, -3.617, 7.015], [-3.838, -9.941, 7.021], [-1.281, -2.707, 7.031], [-6.388, -9.022, 8.259], [-2.56, -8.154, 8.281], [-5.106, -8.151, 8.28], [-3.829, -1.799, 8.291], [-1.281, -5.42, 8.296], [-3.831, -5.432, 8.295], [-3.833, -9.04, 8.299], [-2.565, -4.547, 8.314], [-5.11, -0.913, 8.32], [-2.56, -0.909, 8.315], [-5.103, -4.549, 8.319], [-1.283, -1.798, 8.328], [-5.125, -7.177, 9.474], [-6.39, -6.378, 9.49], [-2.541, -7.191, 9.485], [-6.385, -9.91, 9.49], [-2.567, -3.57, 9.523], [-5.138, -10.758, 9.515], [-3.821, -2.705, 9.522], [-2.529, -10.754, 9.522], [-5.094, -3.555, 9.525], [-1.284, -2.76, 9.541], [-3.84, -9.934, 9.607], [-3.836, -6.374, 9.612], [-3.799, -8.085, 11.42], [-3.817, -4.996, 11.494], [-3.824, -1.895, 11.554], [-1.259, -0.327, 11.566], [-1.268, -3.475, 11.588], [-6.393, -6.625, 11.589], [-6.396, -9.705, 11.595], [-4.65, -6.572, 12.786], [-4.659, -9.657, 12.802], [-2.112, -1.906, 12.818], [-2.107, -5.026, 12.824], [-4.636, -3.463, 12.846], [-2.107, -8.145, 12.847], [-4.644, -0.383, 12.894], [-5.478, -5.037, 14.096], [-2.942, -6.576, 14.097], [-5.465, -8.127, 14.103], [-5.493, -1.929, 14.122], [-2.929, -3.477, 14.124], [-2.942, -9.658, 14.126], [-2.918, -0.377, 14.146], [-3.77, -8.116, 16.408], [-6.321, -6.577, 16.394], [-3.768, -5.032, 16.4], [-1.205, -0.378, 16.416], [-6.32, -9.66, 16.403], [-1.205, -3.486, 16.405], [-3.767, -1.932, 16.407], [-5.488, -8.116, 18.687], [-2.932, -6.568, 18.686], [-5.487, -5.022, 18.686], [-2.933, -0.373, 18.686], [-2.932, -9.664, 18.688], [-2.932, -3.472, 18.684], [-5.487, -1.924, 18.688], [-4.65, -9.664, 19.965], [-2.094, -8.115, 19.966], [-4.649, -6.568, 19.965], [-2.095, -1.922, 19.963], [-4.649, -0.373, 19.964], [-2.094, -5.019, 19.964], [-4.649, -3.472, 19.964], [-3.809, -8.114, 21.239], [-6.364, -6.566, 21.239], [-3.809, -5.017, 21.239], [-1.254, -0.372, 21.239], [-6.364, -9.663, 21.239], [-1.254, -3.469, 21.238], [-3.809, -1.921, 21.238], [-5.528, -8.115, 23.522], [-2.972, -6.567, 23.522], [-5.528, -5.018, 23.522], [-2.973, -0.373, 23.522], [-2.973, -9.664, 23.522], [-2.973, -3.47, 23.522], [-5.528, -1.922, 23.522], [-3.812, -8.12, 25.805], [-6.368, -6.571, 25.806], [-3.812, -5.023, 25.805], [-1.258, -0.377, 25.804], [-6.368, -9.668, 25.804], [-1.258, -3.474, 25.805], [-3.813, -1.926, 25.804], [-4.652, -9.668, 27.082], [-2.097, -8.119, 27.082], [-4.652, -6.572, 27.083], [-2.098, -1.925, 27.082], [-4.652, -0.376, 27.081], [-2.098, -5.022, 27.083], [-4.652, -3.474, 27.082], [-5.488, -8.121, 28.358], [-2.933, -6.572, 28.358], [-5.488, -5.023, 28.355], [-2.934, -0.375, 28.356], [-2.933, -9.668, 28.357], [-2.934, -3.473, 28.357], [-5.488, -1.924, 28.355], [-3.773, -8.127, 30.643], [-6.32, -6.58, 30.637], [-3.771, -5.026, 30.635], [-1.22, -0.37, 30.636], [-6.325, -9.67, 30.648], [-1.21, -3.471, 30.628], [-3.769, -1.914, 30.638]]}, "structure_relaxed_in_r2scan": {"lattice_angstrom": [[-5.11, 0.0, 0.0], [-2.555, -10.84, 0.0], [1.276, 2.33, 47.022]], "species": ["Nb", "Nb", "Nb", "Nb", "Nb", "Nb", "Nb", "C", "C", "C", "C", "C", "C", "C", "Nb", "Nb", "Nb", "Nb", "Nb", "Nb", "Nb", "N", "N", "N", "B", "N", "B", "B", "B", "B", "N", "N", "B", "B", "N", "N", "N", "N", "B", "B", "B", "B", "N", "N", "B", "N", "N", "B", "B", "N", "N", "B", "B", "N", "N", "B", "B", "B", "N", "B", "B", "N", "B", "B", "B", "N", "N", "N", "N", "B", "B", "B", "B", "N", "N", "B", "N", "B", "N", "N", "N", "N", "N", "N", "N", "N", "N", "B", "B", "B", "B", "B", "B", "N", "N", "N", "N", "N", "N", "B", "B", "B", "B", "B", "B", "N", "N", "N", "N", "N", "N", "B", "B", "B", "B", "B", "B", "N", "N", "N", "N", "N", "N", "B", "B", "B", "B", "B", "B", "N", "N", "N", "N", "N", "N", "B", "B", "B", "B", "B", "B", "N", "N", "N", "N", "N", "N", "B", "B", "B", "B", "B", "B", "N", "N", "N", "N", "N", "B", "B", "B", "N", "B", "B", "B", "N", "N", "N", "B", "N", "N", "B", "N", "B", "B", "B", "B", "B", "B", "N", "N", "N", "B", "B", "N", "B", "B", "N", "N", "B", "N", "N", "B", "B", "B", "B", "N", "N", "N", "N", "B", "B", "N", "B", "N", "B", "B", "N", "B", "B", "N", "N", "N", "Nb", "Nb", "Nb", "Nb", "Nb", "Nb", "Nb", "C", "C", "C", "C", "C", "C", "C", "Nb", "Nb", "Nb", "Nb", "Nb", "Nb", "Nb", "Al", "Al", "Al", "Al", "Al", "Al", "Al", "Nb", "Nb", "Nb", "Nb", "Nb", "Nb", "Nb", "C", "C", "C", "C", "C", "C", "C", "Nb", "Nb", "Nb", "Nb", "Nb", "Nb", "Nb", "Al", "Al", "Al", "Al", "Al", "Al", "Al", "Nb", "Nb", "Nb", "Nb", "Nb", "Nb", "Nb", "C", "C", "C", "C", "C", "C", "C", "Nb", "Nb", "Nb", "Nb", "Nb", "Nb", "Nb", "Al", "Al", "Al", "Al", "Al", "Al", "Al"], "cartesian_positions_angstrom": [[-4.196, -5.794, -14.129], [-1.665, -4.249, -14.121], [-4.194, -8.895, -14.139], [-6.771, -7.344, -14.128], [-4.192, -2.707, -14.112], [-1.664, -1.17, -14.125], [-6.751, -10.455, -14.12], [-5.9, -5.801, -12.88], [-0.813, -2.72, -12.854], [-5.9, -8.88, -12.883], [-3.387, -10.454, -12.856], [-3.394, -7.329, -12.8], [-3.385, -4.244, -12.789], [-3.376, -1.166, -12.802], [-5.119, -4.269, -11.578], [-5.128, -1.185, -11.621], [-2.528, -8.91, -11.615], [-2.507, -5.754, -11.541], [-5.119, -7.34, -11.575], [-5.098, -10.424, -11.553], [-2.505, -2.651, -11.432], [-2.561, -4.535, -9.624], [-2.561, -0.972, -9.645], [-2.564, -8.162, -9.579], [-6.357, -8.962, -9.55], [-5.112, -8.094, -9.502], [-1.233, -5.34, -9.512], [-3.872, -8.966, -9.552], [-3.866, -5.332, -9.486], [-1.251, -1.764, -9.495], [-5.107, -0.952, -9.498], [-5.103, -4.502, -9.468], [-3.855, -1.746, -9.467], [-2.553, -7.219, -8.34], [-3.83, -6.323, -8.306], [-6.394, -6.312, -8.311], [-6.38, -9.955, -8.328], [-3.843, -9.952, -8.334], [-2.554, -3.615, -8.308], [-2.559, -10.824, -8.323], [-5.116, -7.199, -8.293], [-5.11, -10.839, -8.312], [-1.284, -2.725, -8.295], [-3.822, -2.718, -8.288], [-5.107, -3.589, -8.27], [-2.553, -8.131, -7.039], [-2.556, -0.902, -7.031], [-3.833, -5.417, -7.01], [-6.382, -9.035, -7.03], [-5.11, -8.123, -7.016], [-2.557, -4.515, -7.027], [-3.836, -9.03, -7.034], [-1.278, -5.414, -7.016], [-5.109, -4.512, -6.999], [-5.111, -0.898, -7.016], [-3.833, -1.796, -7.006], [-1.278, -1.802, -7.012], [-5.11, -10.835, -5.745], [-3.834, -6.324, -5.743], [-5.11, -7.228, -5.741], [-2.556, -7.226, -5.749], [-6.389, -9.936, -5.748], [-2.556, -3.607, -5.744], [-2.556, -10.84, -5.743], [-5.107, -3.609, -5.732], [-6.388, -6.322, -5.748], [-3.832, -9.933, -5.754], [-1.278, -2.707, -5.739], [-3.831, -2.705, -5.744], [-3.832, -5.417, -4.465], [-6.386, -9.027, -4.468], [-1.279, -5.421, -4.466], [-3.833, -9.035, -4.469], [-2.553, -4.514, -4.474], [-2.557, -0.904, -4.47], [-1.276, -1.801, -4.463], [-5.105, -8.129, -4.469], [-3.834, -1.805, -4.466], [-2.559, -8.131, -4.474], [-5.112, -4.516, -4.469], [-5.108, -0.902, -4.468], [-1.278, -2.71, -3.194], [-3.832, -9.936, -3.194], [-3.832, -2.71, -3.194], [-6.387, -9.936, -3.194], [-6.387, -6.323, -3.194], [-3.832, -6.323, -3.194], [0.0, 0.0, -3.194], [-2.555, -7.227, -3.194], [-2.555, 0.0, -3.194], [-5.11, -7.227, -3.194], [-5.11, -3.613, -3.194], [-2.555, -3.613, -3.194], [-5.11, -0.903, -1.916], [-2.555, -8.13, -1.916], [-2.555, -0.903, -1.916], [-5.11, -8.13, -1.916], [-5.11, -4.517, -1.916], [-2.555, -4.517, -1.916], [-6.387, -9.033, -1.916], [-1.278, -5.42, -1.916], [-3.832, -9.033, -1.916], [-3.832, -5.42, -1.916], [-3.832, -1.807, -1.916], [-1.278, -1.807, -1.916], [-6.387, -9.936, -0.639], [-6.387, -6.323, -0.639], [-3.832, -9.936, -0.639], [-3.832, -6.323, -0.639], [-3.832, -2.71, -0.639], [-1.278, -2.71, -0.639], [-5.11, -7.227, -0.639], [-5.11, -3.613, -0.639], [-2.555, -7.227, -0.639], [-2.555, -3.613, -0.639], [-2.555, 0.0, -0.639], [0.0, 0.0, -0.639], [-5.11, -8.13, 0.639], [-5.11, -4.517, 0.639], [-2.555, -8.13, 0.639], [-2.555, -4.517, 0.639], [-2.555, -0.903, 0.639], [-5.11, -0.903, 0.639], [-3.832, -5.42, 0.639], [-3.832, -1.807, 0.639], [-1.278, -5.42, 0.639], [-1.278, -1.807, 0.639], [-3.832, -9.033, 0.639], [-6.387, -9.033, 0.639], [-3.832, -6.323, 1.916], [-3.832, -2.71, 1.916], [-6.387, -6.323, 1.916], [-1.278, -2.71, 1.916], [-3.832, -9.936, 1.916], [-6.387, -9.936, 1.916], [-2.555, -3.613, 1.916], [-2.555, 0.0, 1.916], [-5.11, -3.613, 1.916], [0.0, 0.0, 1.916], [-2.555, -7.227, 1.916], [-5.11, -7.227, 1.916], [-2.555, -4.517, 3.194], [-2.555, -0.903, 3.194], [-5.11, -4.517, 3.194], [-5.11, -0.903, 3.194], [-2.555, -8.13, 3.194], [-5.11, -8.13, 3.194], [-1.278, -1.807, 3.194], [-3.832, -9.033, 3.194], [-3.832, -1.807, 3.194], [-6.387, -9.033, 3.194], [-1.278, -5.42, 3.194], [-3.832, -5.42, 3.194], [-3.834, -6.321, 4.472], [-6.388, -9.939, 4.466], [-3.833, -9.936, 4.472], [-3.831, -2.711, 4.467], [-6.387, -6.321, 4.469], [-2.555, -7.223, 4.466], [-5.111, -7.224, 4.465], [-2.557, -10.842, 4.468], [-1.281, -2.712, 4.473], [-5.11, -3.611, 4.47], [-2.557, -3.614, 4.468], [-5.11, -10.84, 4.466], [-2.555, -8.127, 5.741], [-5.109, -8.127, 5.741], [-5.111, -4.516, 5.749], [-6.388, -9.032, 5.732], [-5.111, -0.906, 5.748], [-2.557, -4.514, 5.75], [-3.832, -9.028, 5.743], [-2.555, -0.905, 5.744], [-1.279, -5.417, 5.745], [-3.834, -5.414, 5.748], [-3.833, -1.811, 5.741], [-1.278, -1.811, 5.754], [-2.555, -7.221, 7.01], [-5.108, -7.219, 7.007], [-6.388, -9.934, 7.001], [-6.387, -6.32, 7.014], [-3.831, -2.707, 7.015], [-5.107, -10.836, 7.012], [-2.555, -10.841, 7.017], [-3.832, -6.322, 7.031], [-5.103, -3.614, 7.031], [-2.559, -3.614, 7.032], [-3.83, -9.938, 7.025], [-1.276, -2.718, 7.04], [-6.387, -9.01, 8.272], [-2.562, -8.143, 8.291], [-5.1, -8.143, 8.291], [-3.832, -1.782, 8.291], [-1.278, -5.408, 8.322], [-3.834, -5.421, 8.313], [-3.83, -9.037, 8.306], [-2.564, -4.537, 8.33], [-5.112, -0.899, 8.312], [-2.55, -0.899, 8.31], [-5.101, -4.535, 8.327], [-1.277, -1.801, 8.338], [-5.133, -7.168, 9.468], [-6.385, -6.376, 9.498], [-2.528, -7.189, 9.496], [-6.381, -9.924, 9.469], [-2.594, -3.552, 9.549], [-5.143, -10.752, 9.491], [-3.833, -2.677, 9.501], [-2.512, -10.764, 9.512], [-5.078, -3.544, 9.55], [-1.287, -2.747, 9.574], [-3.839, -9.955, 9.624], [-3.838, -6.396, 9.644], [-3.783, -8.067, 11.434], [-3.821, -5.001, 11.552], [-3.841, -1.916, 11.575], [-1.23, -0.33, 11.545], [-1.25, -3.487, 11.614], [-6.405, -6.602, 11.621], [-6.398, -9.685, 11.579], [-4.654, -6.582, 12.804], [-4.663, -9.659, 12.792], [-2.116, -1.905, 12.8], [-2.109, -5.03, 12.857], [-4.623, -3.456, 12.882], [-2.091, -8.136, 12.856], [-4.623, -0.377, 12.882], [-5.474, -5.031, 14.12], [-2.942, -6.586, 14.126], [-5.47, -8.123, 14.114], [-5.494, -1.92, 14.128], [-2.917, -3.471, 14.139], [-2.943, -9.665, 14.123], [-2.918, -0.37, 14.13], [-3.736, -8.124, 16.404], [-6.282, -6.578, 16.398], [-3.73, -5.03, 16.404], [-1.175, -0.375, 16.407], [-6.293, -9.663, 16.4], [-1.163, -3.471, 16.405], [-3.736, -1.916, 16.403], [-5.486, -8.12, 18.678], [-2.931, -6.573, 18.677], [-5.486, -5.022, 18.676], [-2.932, -0.376, 18.677], [-2.932, -9.668, 18.68], [-2.932, -3.474, 18.674], [-5.486, -1.924, 18.681], [-4.651, -9.667, 19.958], [-2.096, -8.12, 19.958], [-4.65, -6.571, 19.957], [-2.096, -1.925, 19.956], [-4.651, -0.376, 19.958], [-2.096, -5.022, 19.954], [-4.65, -3.474, 19.956], [-3.814, -8.119, 21.237], [-6.37, -6.57, 21.235], [-3.814, -5.021, 21.235], [-1.26, -0.377, 21.237], [-6.369, -9.668, 21.238], [-1.26, -3.475, 21.235], [-3.814, -1.925, 21.236], [-5.571, -8.118, 23.512], [-3.015, -6.569, 23.512], [-5.571, -5.023, 23.511], [-3.016, -0.377, 23.512], [-3.016, -9.668, 23.512], [-3.015, -3.474, 23.511], [-5.571, -1.926, 23.511], [-3.815, -8.117, 25.788], [-6.37, -6.57, 25.787], [-3.815, -5.021, 25.788], [-1.26, -0.375, 25.786], [-6.37, -9.666, 25.788], [-1.261, -3.473, 25.786], [-3.815, -1.924, 25.785], [-4.651, -9.666, 27.066], [-2.096, -8.118, 27.068], [-4.651, -6.57, 27.067], [-2.097, -1.923, 27.065], [-4.651, -0.375, 27.065], [-2.097, -5.021, 27.067], [-4.651, -3.471, 27.065], [-5.487, -8.118, 28.347], [-2.932, -6.569, 28.349], [-5.487, -5.019, 28.342], [-2.932, -0.375, 28.344], [-2.932, -9.668, 28.346], [-2.932, -3.471, 28.346], [-5.488, -1.923, 28.343], [-3.731, -8.125, 30.619], [-6.274, -6.566, 30.617], [-3.737, -5.011, 30.619], [-1.182, -0.379, 30.618], [-6.283, -9.673, 30.624], [-1.176, -3.47, 30.615], [-3.739, -1.918, 30.622]]}}], "notes_on_the_results": {"notes": ["the search could add or remove atoms at the chemical potentials given, as if from a reservoir, and the interface energy includes what that gained; had the two crystals been their only source, with pure elements left over, the same cells would give 3.40 J/m², or less if those elements reacted in turn"]}, "run_times": ["structure search with the learned potential PET-MAD, 2 runs (183 to 297 atoms): 658 to 1,647 s each on 16 vCPUs (AMD EPYC, Intel Xeon).", "r²SCAN relaxation in our DFT code (297 atoms): 659 s on 16 vCPUs (AMD EPYC).", "r²SCAN single point in our DFT code (297 atoms): 807 s on 60 vCPUs (Intel Xeon)."]}